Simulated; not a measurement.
{"formula": "Ba3AcMn2O8", "space_group": "Amm2", "property": "orbital make-up of the electronic states", "method": {"name": "r²SCAN+U (U = 1.7 eV on Mn), with Löwdin's projections of the states", "program": "our DFT code", "known_error": "In our tests on eleven compounds of Cr to Ni, VASP's U, which acts on other orbitals than our DFT code's, gave the d states 1 to 9 points more of the valence edge, in one made the lowest empty state another band's, and moved the d states' centre up by up to 0.4 eV and the anion's p down by up to 0.6 in the five where those were compared, while another choice of orbitals often changes a share by 10 to 60% of itself."}, "notes": ["Our DFT code projects the states on free atoms' orbitals, made orthogonal by Löwdin's method, and our own script averages over energy, so counts and shares are approximate.", "A shell's centre is the mean energy of the middle 80% of its filled states, over all its element's atoms, and its marks are the means around their 10% and 90% points. Its count includes its share of the bonds, so a formally empty shell has one too.", "What a shell has below the lowest energy that is counted, as in the 2s bands of N, O and F, is left out, so its count can be short.", "Energies are from the Fermi level, and states are counted down to −12 eV, or −17 for Ba 5p. A shell may have gaps between its marks, so its centre is a mean and needn't be a level. Weight in a distant band can pull a mark far out, and the centre too.", "The U lowers the filled states of the shell that it acts on and raises the empty ones, so these figures depend on its size.", "Densities of states are of both spins, and are converged to about 5%, except beside narrow peaks and in dips. Those at the Fermi level are averaged over about 0.1 eV, so beside a steep edge they take in its tail.", "The rest of the states lies in shells that aren't named, such as most elements' outer s, or in no orbital, as between the atoms. Most metals' empty p shells aren't projected on, so their neighbours' counts and shares take in part of that weight.", "The empty d shell of Ba is projected on for the shares, and not for the counts.", "The d shells of Ba and Ac are wide enough to take in part of the neighbours' states, so their weight in the filled states and at the Fermi level can be too high.", "The f shell of Ac is empty in the free atom, so its count is mixed in from other states, and its weight in the filled states and at the Fermi level depends much on the projection.", "These states are calculated without spin–orbit coupling, which would split Ba 5p.", "The remaining notes are on the crystal's structure and ground state.", "r²SCAN+U can choose the wrong magnetic order, or give one to a crystal that really has none."], "caution": "The crystal's structure or ground state is in some doubt; see the notes after the results.", "values": {"filled_shells": {"Ba 5p": {"electrons_per_atom": 5.8, "centre_eV": -11.64, "lower_mark_eV": -12.1, "upper_mark_eV": -10.2}, "Mn 3d": {"electrons_per_atom": 4.9, "centre_eV": -4.33, "lower_mark_eV": -5.8, "upper_mark_eV": -1.6}, "Ac 6d": {"electrons_per_atom": 1.1, "centre_eV": -3.47, "lower_mark_eV": -6.8, "upper_mark_eV": -2.0}, "Ac 5f": {"electrons_per_atom": 0.4, "centre_eV": -3.25, "lower_mark_eV": -7.7, "upper_mark_eV": -1.7}, "O 2p": {"electrons_per_atom": 5.1, "centre_eV": -2.94, "lower_mark_eV": -5.2, "upper_mark_eV": -1.6}}, "states_at_the_fermi_level_per_eV_per_atom": 0.04, "mean_states_per_eV_per_atom_in_ranges_from_the_fermi_level": {"−1.5 to 0 eV": 0.18, "−0.3 to 0 eV": 0.045, "0 to 0.3 eV": 0.041, "0 to 1.5 eV": 0.068}, "shares_at_the_fermi_level_percent": {"Mn 3d": 48, "O 2p": 44, "Ba 5d": 1, "the rest": 7}, "states_at_the_fermi_level_per_eV_per_atom_of_its_element": {"Ba 5d": 0.002, "Mn 3d": 0.13, "Ac 6d": 0.003, "Ac 5f": 0.001, "O 2p": 0.03}}, "structure": {"cell": {"a": 5.658, "b": 5.657, "c": 12.977}, "sites": [["Ba", "2a", 0, 0, 0], ["Ba", "2a", 0, 0, 0.2854], ["Ba", "2b", 0.5, 0, 0.4947], ["Mn", "2a", 0, 0, 0.6397], ["Mn", "2b", 0.5, 0, 0.1386], ["Ac", "2b", 0.5, 0, 0.7765], ["O", "2a", 0, 0, 0.4927], ["O", "2a", 0, 0, 0.7927], ["O", "2b", 0.5, 0, 0.2896], ["O", "2b", 0.5, 0, 0.9816], ["O", "8f", 0.2569, 0.2451, 0.6442]], "relaxed_in": "r²SCAN+U (U = 1.7 eV on Mn)", "starting_structure": "a guess, made by putting other elements into another crystal's structure, and relaxing or resizing it with learned potentials"}, "ground_state": {"method": "r²SCAN+U", "program": "our DFT code", "energy_above_hull_meV_per_atom": 0, "magnetic_order": "ferromagnetic", "kind_of_order_is_decided_in_this_method": false}, "notes_on_the_results": {"notes": ["Within 1.5 eV of the Fermi level the density of states, per eV and atom and averaged over about 0.1 eV, is highest (1.16) at the lower end of that range. Within 1.5 eV of the Fermi level it is lowest (0.039) at +1.15 eV.", "The remaining notes are on the crystal's structure and ground state.", "The magnetic order is undecided, since the lowest states are too close to rank with confidence.", "The electrons with a U may settle in several states, and this is the lowest that a search found in this cell.", "The crystal comes out as a metal with its U, which suits insulators: a U favours moments, and an order of charges or orbitals that would open a gap can be missed."]}, "run_times": {"this_property": ["Our DFT code, r²SCAN+U single point with density of states, 2 runs (14 atoms, 7×7×7 k-mesh, 2,028-point k-mesh for the density of states, spin-polarised): 1.8 to 5.7 min each on 16 vCPUs.", "Of these, the runs added for the analysis of the shells (methods run: r²SCAN+U) used 90 vCPU-minutes.", "Of these, the runs added for the analysis of the Fermi level (methods run: r²SCAN+U) used 29 vCPU-minutes.", "A calculation may also rest on runs that weren't added for it."]}}